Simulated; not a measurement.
{"formula": "Fe3NiIr2", "space_group": "Cmmm", "property": "electric field gradients and quadrupole couplings", "method": {"name": "r²SCAN", "program": "our DFT code", "known_error": "These runs use our DFT code's usual PAW data, as the ground state did."}, "notes": ["The gradients are for atoms at rest. Vzz is the tensor's principal value of largest size. A coupling is the size of eQVzz/h, for the isotope's tabulated quadrupole moment Q (Stone, IAEA, INDC(NDS)-0833, 2021). A site's number counts its element's sites in the structure's order.", "Spin–orbit coupling is left out, which can move the gradients at and beside Ir. In our tests it moved some heavy elements' by next to nothing, and Bi's in Bi₂Se₃ by over half.", "The gradients are those of the magnetic state, whose order, uneven filling of the orbitals or slight distortion can give a site a gradient or an asymmetry that the structure's symmetry forbids. Where it makes a site's atoms differ, the largest is given. An NQR line leaves out the hyperfine field of that order, which would split it.", "The remaining notes are on the crystal's structure and ground state.", "r²SCAN puts the magnetic metals Cr, Fe and Co too low in energy beside many of their compounds, so one that has been made can seem unstable, most of all where that element is among its competing phases.", "r²SCAN can give a metal moments that are too large, or that the real one lacks, and can choose the wrong order."], "caution": "Some of these results are doubtful; see the notes after them.", "values": {"sites": {"Fe1": {"Vzz_1e21_V_per_m2": 2.83, "asymmetry": 0.19}, "Fe2": {"Vzz_1e21_V_per_m2": 1.69, "asymmetry": 0.57}, "Ni": {"Vzz_1e21_V_per_m2": -0.61, "asymmetry": 0.04, "isotope": "61Ni", "quadrupole_coupling_size_MHz": 2.4, "highest_NQR_line_MHz": 1.2}, "Ir": {"Vzz_1e21_V_per_m2": 7.62, "asymmetry": 0.09, "Vzz_axis": "along c", "isotope": "191Ir", "quadrupole_coupling_size_MHz": 150, "highest_NQR_line_MHz": 75.3}}}, "structure": {"cell": {"a": 3.84, "b": 11.447, "c": 3.457}, "sites": [["Fe", "2a", 0, 0, 0], ["Fe", "4i", 0, 0.3363, 0], ["Ni", "2c", 0.5, 0, 0.5], ["Ir", "4j", 0, 0.1633, 0.5]], "relaxed_in": "r²SCAN", "starting_structure": "a calculated one from the Alexandria database"}, "ground_state": {"method": "r²SCAN", "program": "our DFT code", "energy_above_hull_meV_per_atom": 48, "magnetic_order": "antiferromagnetic"}, "notes_on_the_results": {"notes": ["By Löwdin's projections in our DFT code, Ir's d orbitals hold 8.13 electrons, and dxy + dx²−y² − (dxz + dyz)/2 − dz² is −0.06, with z along the axis of Vzz. These counts move charge from anions to cations, so they compare only between sites with like neighbours, and to about 0.03 electron. A positive imbalance makes Vzz more positive, but uneven p orbitals, which aren't counted, often outweigh it.", "The gradient at Ir is less sure than the known error says.", "The gradient at Ni is less sure than the known error says. In our repeats of gradients over 0.3 × 10²¹ V/m² that passed our other checks, our DFT code's and VASP's sizes differed by over a quarter at 17 of 48 sites of Ni, against 4% of the sites of most other elements.", "At Fe1, Fe2 and Ni, a coarser mesh of k-points may change the gradient by up to a quarter, or by 0.04 × 10²¹ V/m² where it is small."]}, "run_times": {"this_property": ["Our DFT code, r²SCAN single point with electric field gradients (12 atoms, 1,296 k-points, spin-polarised): 2.7 min on 16 vCPUs (Intel Xeon).", "Our DFT code, r²SCAN single point with electric field gradients on a coarser k-mesh as a check (12 atoms, 540 k-points, spin-polarised): 2.1 min on 4 vCPUs (Intel Xeon).", "Our DFT code, r²SCAN single point (12 atoms, 540 k-points, spin-polarised): 27 s on 16 vCPUs (AMD EPYC).", "Together these used 59 vCPU-minutes."]}}